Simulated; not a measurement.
{"formula": "Li2AuBi", "space_group": "F-43m", "property": "Bader charges", "method": {"name": "r²SCAN, with Bader's analysis of the density", "program": "our DFT code", "known_error": "In our tests on over 100 crystals, our DFT code's and VASP's mean charges of an element differed by 0.01 e in the median, and by about 0.3 e at most, in perchlorates, where our DFT code's match a calculation with all the electrons."}, "notes": ["A Bader charge is not an oxidation state: in a salt it's usually smaller, and in an alloy it also counts how the atoms share the space.", "Our own script averages the atoms' charges, and gives any maximum of the density on a bond between two like atoms of a non-metal or metalloid to those atoms.", "Electrons between the atoms, as in an electride, count as an atom's unless the density has a maximum there.", "The values leave out spin–orbit coupling."], "structure": {"cell": {"a": 6.742}, "sites": [["Li", "4a", 0, 0, 0], ["Li", "4c", 0.25, 0.25, 0.25], ["Au", "4b", 0.5, 0.5, 0.5], ["Bi", "4d", 0.75, 0.75, 0.75]], "relaxed_in": "r²SCAN", "starting_structure": "a measured one from the Crystallography Open Database"}, "values": {"mean_charges_e": {"Li": 0.88, "Au": -1.16, "Bi": -0.59}, "mean_basin_volumes_Å3": {"Li": 4.0, "Au": 32.8, "Bi": 35.8}}, "ground_state": {"method": "r²SCAN", "program": "our DFT code", "energy_above_hull_meV_per_atom": 30, "magnetic_order": "none"}, "notes_on_the_results": {"notes": ["The remaining notes are on the crystal's structure and ground state.", "Spin–orbit coupling takes the ground state's density of states at the Fermi level from 0.10 to 0.07 per eV per atom."]}, "run_times": {"this_property": ["Our DFT code, r²SCAN single point with Bader charges (4 atoms, 14×14×14 k-mesh): 8 s on 4 vCPUs (AMD EPYC)."]}}